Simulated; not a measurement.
{"property": "adsorption energy", "adsorbate": "SiH3", "adsorbate_name": "silyl radical", "adsorbate_formula": "H3Si", "surface": "bare C54-TiSi₂(001)", "series": ["Adsorption of SiHx on bare C54-TiSi₂(001), changing the number of H", "Adsorption of SiH3 on bare silicides and aluminides, changing the compound"], "definition": "The energy of the slab with one adsorbate, less those of the relaxed clean slab and the free adsorbate, so that a negative one means binding. It has no zero-point, thermal or spin–orbit term.", "method": "Plane-wave PAW DFT, with a dipole correction and Gaussian smearing of 0.2 eV, extrapolated to none. r²SCAN+rVV10 relaxed the slabs at a cutoff of 570 eV with a shifted 2×2 mesh, and their energies are single points with a Γ-centred 3×3 mesh. rev-vdW-DF2, vdW-DF2, optB88-vdW and RPBE each relaxed the lowest structure and its references again, with no search of its own (so a looser form may be lower in it) and with the slab scaled to its own lattice, at 510 eV (570 for vdW-DF2 and optB88-vdW). The free adsorbate is in a box, at Γ with 0.01 eV of smearing. The DFT code's cutoffs are the middle of a smooth edge, and its single points have its search for lower electronic states. The slab's runs have no spin, and that with the adsorbate was tested for a magnetic state.", "slab": "The slab was cut from the bulk crystal, with 4 atomic layers. The lowest 2 are held at the bulk's places. Its cell has 32 Ti and 64 Si, and one adsorbate on one side, which is 0.64 per nm².", "search": "The learned potential PET-MAD with D3 and another learned potential proposed poses from 208 starts and 48 further moves. DFT took a few steps in 10 trials, and went on to relax 4. The search was for the whole molecule, and didn't look for its reactions, whose products may lie much lower. Starts were put in contact, so a barrier may lie between the gas and a structure here.", "known_errors": "This sort of face wasn't checked against measurements. On others r²SCAN+rVV10 mostly bound small adsorbates too strongly, with mean errors of 23% for atoms, radicals and CO on bare metals, 31% for other molecules there and 41% on bare conducting compounds. Against the RPA on its own structures, on Cu, Ru, Mo and TiN, r²SCAN+rVV10 bound molecules more strongly by 0.42 eV on average (44%, in 38 cases), and atoms and radicals by 0.45 eV (12%, in 17). rev-vdW-DF2 did so by 21% and 13%. In 70 random cases, two searches that were at least as thorough as this one differed by over 0.05 eV in five (by up to 1.2 eV, or about 50%), and in a sixth only one of them found a minimum with the molecule whole. So a lower structure is missed in a few per cent or more. In 25 cases, 1.3 to 2 times the area moved the energy by 0.02 eV on average (1%), and 0.19 at most. On ten metallic faces two more held layers moved CO's and O's energies by 0.06 eV on average (2%), and by 0.13 at most.", "notes": ["This four-layer slab takes a slight (2×1) distortion, which is calculated and not a measured one.", "The energies here count from a higher, metastable form."], "adsorption_energy_eV": {"r²SCAN+rVV10": -2.95, "rev-vdW-DF2": -2.84, "vdW-DF2": null, "optB88-vdW": -2.81, "RPBE": -2.25}, "why_null": {"vdW-DF2": "The slab doesn't keep its form in that functional, where atoms of the clean one moved by up to 1.1 Å."}, "agreement": "The 4 functionals agree on the sign. They span 0.70 eV, or 24% of r²SCAN+rVV10's value.", "in_r²SCAN+rVV10": {"geometry": {"about": "A bond here is a distance within 0.4 Å of the sum of two covalent radii, or 0.3 Å with H.", "binding": "2 of its H are each bonded to 1 Ti of the surface; its Si is bonded to 2 Si and 2 Ti of the surface.", "bonds_to_the_surface": {"adsorbate H (which had bonds to 1 Si) to surface Ti": {"ang": [1.85, 1.85], "bond_index_ICOBI": [0.33, 0.33]}, "adsorbate Si (which had bonds to 3 H) to surface Si": {"ang": [2.33, 2.33], "bond_index_ICOBI": [0.81, 0.81]}, "adsorbate Si (which had bonds to 3 H) to surface Ti": {"ang": [2.89, 2.89], "bond_index_ICOBI": [0.14, 0.14]}}, "height_of_its_lowest_Si_over_the_outermost_Si_and_Ti_ang": 1.68, "its_most_changed_bonds_free_and_adsorbed_ang": {"Si–H": [[1.482, 1.726], [1.482, 1.725], [1.482, 1.482]]}, "angles_free_and_adsorbed_deg": {"at its bonded Si": [[111.5, 111.5, 111.5], [86.9, 86.9, 173.8]]}, "largest_move_in_the_slab_but_for_H_ang": {"Si": 0.32}, "shortest_distance_to_its_periodic_images_ang": 9.63}, "parts_of_the_energy_eV": {"straining_the_slab": 0.33, "straining_the_adsorbate": 2.58, "joining_the_two_in_those_shapes": -5.86}, "rVV10's_term_within_the_whole_eV": -0.21, "bader_charges_e": {"net_on_the_adsorbate's_atoms": -0.56, "at_its_closest_bonds_before_and_after": {"adsorbate H (which had bonds to 1 Si)": [-0.69, -0.65], "surface Si": [-0.58, -0.48], "adsorbate Si (which had bonds to 3 H)": [2.07, 1.39], "surface Ti": [1.23, 1.32]}}, "dipole_of_the_free_adsorbate_debye": 0.02, "work_function_clean_and_covered_eV": [3.84, 4.0], "d_band_centre_of_the_clean_site_from_the_fermi_level_eV": {"Ti": 0.96}, "moments_muB": {"free_adsorbate": 1.0, "clean_slab": 0.0, "slab_with_the_adsorbate": 0.0, "of_which_on_the_adsorbate_by_hirshfeld": 0.0}, "vibrations": {"about": "Harmonic and unscaled. The slab is fixed but for atoms bonded to the adsorbate (unless 6.5 or more times as heavy as their partner), so some modes are partly the slab's. The zero-point change is with all of it fixed. The adsorbed list has only modes with over 12% of their kinetic energy on the adsorbate. Modes against the surface are rough, and those under 100 cm⁻¹ aren't listed.", "free_per_cm": [2242, 2241, 2203, 932, 931, 718], "adsorbed_per_cm": [2200, 1498, 1448, 1116, 982, 689, 602, 542, 471, 453, 412, 275, 251, 204, 180, 159], "change_of_zero_point_energy_on_adsorption_eV": 0.06}, "other_relaxed_structures": [{"binding": "2 of its H are each bonded to 1 Ti of the surface; its Si is bonded to 2 Si and 2 Ti of the surface.", "closest_bonds": ["adsorbate H (which had bonds to 1 Si) to surface Ti, 1.84 Å", "adsorbate H (which had bonds to 1 Si) to surface Ti, 1.85 Å"], "energy_from_the_same_zero_eV": -2.78}, {"binding": "Its Si is bonded to 1 Si and 1 Ti of the surface; 1 of its H is bonded to 1 Ti of the surface.", "closest_bonds": ["adsorbate Si (which had bonds to 3 H) to surface Ti, 2.72 Å", "adsorbate H (which had bonds to 1 Si) to surface Ti, 1.97 Å"], "energy_from_the_same_zero_eV": -2.66}, {"binding": "It is split into SiH (bonded to the surface's Si and Ti) and 2 × H (bonded to the surface's Ti). Within the adsorbate 2 Si–H bonds opened.", "energy_from_the_same_zero_eV": -2.54}], "structure": {"about": "In Å, from the slab's nearest atom, with z along the outward normal.", "cell_ang": [[12.547, 0.0, 0.0], [-1.763, 12.492, 0.0], [0.0, 0.0, 23.0]], "adsorbate": ["Si -0.50 -2.33 1.63", "H -0.50 -2.33 3.11", "H 0.02 -0.69 1.72", "H -1.03 -3.97 1.72"], "nearest_atoms_of_the_slab": ["Ti 0.00 0.00 0.00", "Ti -1.01 -4.67 0.00", "Si 1.18 -2.73 0.06", "Si -2.19 -1.94 0.06", "Si -3.73 -3.98 -0.06", "Si 2.72 -0.69 -0.06", "Si 1.92 -5.14 -0.04", "Si -2.93 0.47 -0.04", "Si -0.83 2.43 -0.08", "Si -0.17 -7.10 -0.08", "Si 1.69 2.31 -0.09", "Si -2.69 -6.98 -0.09"]}}, "as_the_other_functionals_relaxed_it": {"rev-vdW-DF2": {"lattice_longer_by_percent": 0.6, "bond_from_its_H_to_Ti_ang": 1.86}, "optB88-vdW": {"lattice_longer_by_percent": 1.0, "bond_from_its_H_to_Ti_ang": 1.87}, "RPBE": {"lattice_longer_by_percent": 1.3, "bond_from_its_H_to_Ti_ang": 1.87}}, "orbital_levels_from_the_vacuum_eV": {"about": "An empty level within 1.2 eV of the vacuum is left out.", "r²SCAN+rVV10": {"free_adsorbate": {"highest_filled": -5.62, "lowest_empty": -2.9}}}, "runs_below": "They are those on the slab with its adsorbate, and any that ran out of memory. The references' had like inputs, and are left out with their warnings. The first steps were stopped after six on purpose, which the DFT code can call a failure.", "run_times": ["relaxations with a learned potential, and not DFT (100 atoms): 16 s on one shared H100.", "search for poses with the learned potential PET-MAD-S 1.6.0 and D3 (100 atoms): 624 s on 16 vCPUs (Intel Xeon).", "r²SCAN+rVV10 first steps from several poses in the DFT code, 3 runs (100 atoms): 445 to 1,065 s each on 8 vCPUs (AMD EPYC, Intel Xeon).", "r²SCAN+rVV10 relaxation, 2 runs (100 atoms): 177 to 263 s each on 8 vCPUs (AMD EPYC).", "r²SCAN+rVV10 forces at displaced structures, for vibrations, in the DFT code (100 atoms): 2,696 s on 8 vCPUs (AMD EPYC).", "r²SCAN+rVV10 single point (100 atoms): 975 s on 16 vCPUs (AMD EPYC).", "r²SCAN+rVV10 single point, 3 runs (100 atoms): 215 to 519 s each on 8 vCPUs (AMD EPYC, Intel Xeon).", "run in the DFT code that needed more memory: 457 s on 8 vCPUs (AMD EPYC).", "rev-vdW-DF2 relaxation (100 atoms): 159 s on 8 vCPUs (AMD EPYC).", "rev-vdW-DF2 single point (100 atoms): 158 s on 8 vCPUs (Intel Xeon).", "vdW-DF2 relaxation (100 atoms): 796 s on 8 vCPUs (Intel Xeon).", "vdW-DF2 single point (100 atoms): 228 s on 8 vCPUs (Intel Xeon).", "optB88-vdW relaxation (100 atoms): 182 s on 8 vCPUs (Intel Xeon).", "optB88-vdW single point (100 atoms): 214 s on 8 vCPUs (Intel Xeon).", "RPBE relaxation (100 atoms): 231 s on 8 vCPUs (Intel Xeon).", "RPBE single point (100 atoms): 75 s on 8 vCPUs (AMD EPYC)."]}